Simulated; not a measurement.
{"formula": "Ba2LaF7", "space_group": "Cm", "property": "effective masses", "method": {"name": "r²SCAN without spin–orbit coupling or phonons, as the bare bands' conductivity masses, averaged over each edge's carriers at 300 K", "program": "The DFT code and BoltzTraP2 26.3.1"}, "notes": ["A carrier's mass is the harmonic mean over directions.", "The distance to the next band is the least at one k-point, among the states within 0.1 eV of the edge.", "Values are capped at 50 mₑ. A heavier mass is only rough, and the interpolation's noise can make it far too light.", "Coordinates of k are in the reciprocal axes of the conventional cell.", "The remaining notes are on the crystal's structure and ground state.", "The gap of a halide in r²SCAN is typically 25 to 35% too narrow, by our tests."], "caution": "Some of these results are doubtful; see the notes after them.", "structure": {"cell": {"a": 7.52, "b": 4.152, "c": 10.691, "beta": 90.97}, "sites": [["Ba", "2a", 0, 0, 0], ["Ba", "2a", 0.34, 0, 0.3476], ["La", "2a", 0.6452, 0, 0.6557], ["F", "2a", 0.0044, 0, 0.5274], ["F", "2a", 0.0087, 0, 0.2456], ["F", "2a", 0.3233, 0, 0.6397], ["F", "2a", 0.33, 0, 0.0853], ["F", "2a", 0.6679, 0, 0.8893], ["F", "2a", 0.6709, 0, 0.4306], ["F", "2a", 0.9963, 0, 0.7588]], "relaxed_in": "r²SCAN", "starting_structure": "a calculated one from the Alexandria database"}, "values": {"electron_mass_mₑ": "over 50", "electron_masses_by_direction_mₑ": {"along b": "over 50", "along a": "over 50", "along c": "over 50"}, "electron_density_of_states_mass_mₑ": "over 50", "conduction_bottom_at": "zone-boundary point k = (0.5, 0.5, −0.5)", "distance_to_the_next_conduction_band_eV": 0.0, "hole_mass_mₑ": 6.7, "hole_masses_by_direction_mₑ": {"along c": 2.3, "along b": "over 50", "along a": "over 50"}, "hole_density_of_states_mass_mₑ": 19, "effective_density_of_valence_states_at_300_K_per_cm3": 2.1e+21, "valence_top_at": "near k = (0.02, 0.27, 0)", "distance_to_the_next_valence_band_eV": 0.22}, "ground_state": {"method": "r²SCAN", "program": "dft", "energy_above_hull_meV_per_atom": 58, "magnetic_order": "none"}, "notes_on_the_results": {"notes": ["Electrons, whose edge lies at the zone-boundary point k = (0.5, 0.5, −0.5): 92 mₑ along b, 260 along a and 27000 along c, with a harmonic mean of 200. Their density-of-states mass, with all bands and valleys, is 55 mₑ. At the edge's own wavevector, the next band lies 0.04 eV higher. Among the states within 0.1 eV of the edge, that vertical distance falls to zero.", "Holes, whose edge lies at a point near k = (0.02, 0.27, 0): 2.33 mₑ along c, 99 along b and 100 along a, with a harmonic mean of 6.67. Their density-of-states mass, with all bands and valleys, is 19.4 mₑ. At the edge's own wavevector, the next band lies 0.34 eV lower. Among the states within 0.1 eV of the edge, that vertical distance falls to about 0.22 eV.", "HSE06 puts the conduction bottom at Γ, so the electrons' masses may differ from these.", "HSE06 puts the valence top at Γ, so the holes' masses may differ from these.", "The remaining notes are on the crystal's structure and ground state.", "The crystal's relaxation began in space group P1 with 10 atoms in the primitive cell, and ended within 0.03 Å of the higher symmetry of space group Cm.", "Another structure of this formula, one built by analogy with a form of Ba₂YF₇, in space group P2_1/c, lies 33 meV per atom below the crystal."], "on_the_method": {"known_error": "We have no test on bands as narrow as its electrons' and holes', whose masses depend strongly on the functional, and whose real carriers often hop as small polarons."}}, "run_times": {"this_property": ["r²SCAN single point with band energies, 4 runs (10 atoms, 60 k-points): from 13 s (bands at 309 k-points) to 19 s (bands at 320 k-points) on 16 vCPUs (AMD EPYC), summing to 63 s.", "r²SCAN single point with band energies, 2 runs (10 atoms, 60 k-points): 13 s (bands at 1 k-point) and 19 s (bands at 43 k-points) on 4 vCPUs (AMD EPYC).", "BoltzTraP2, band interpolation and Boltzmann transport (10 atoms, 10 bands, 476 irreducible k-points): 13 s on 4 vCPUs (AMD EPYC).", "Together these used 20 vCPU-minutes."]}}